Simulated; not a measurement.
{"formula": "C34H28Cl4Cu2N2O8", "space_group": "P-1", "property": "magnetic ground state among collinear orders", "method": {"name": "r²SCAN+rVV10", "program": "dft", "known_error": "On insulators without a U in our tests, it told rightly whether a magnet has a net moment or is an antiferromagnet in 124 of 135, missed measured ordered moments by 0.4 μB on average, and gave an order to 9 of 22 that really have none. Its competing phases and elements may have used any of our builds. Put on one zero, their energies agreed within 0.13 meV per atom in nine of ten, but about one magnetic run in fifty ended in another state."}, "notes": ["The moments are spins alone, and a site's is that within a sphere whose radius is about 0.4 of its atom's shortest bond.", "A label such as O1 counts that element's sites, in the structure's order.", "r²SCAN binds monovalent Cu in oxides too weakly against divalent Cu and the metal, by about 0.1 eV for each Cu atom in our test against measurement. So it makes Cu₂O unstable against CuO and Cu, though the real one is stable.", "Without a U, the gap in r²SCAN+rVV10 of a compound with moments on an open d shell can be several times too narrow."], "caution": "Some of these results are doubtful; see the notes after them.", "structure": {"cell": {"a": 9.615, "b": 9.602, "c": 10.558, "alpha": 91.33, "beta": 82.88, "gamma": 60.21}, "sites": [["N", "2i", 0.146, 0.4972, 0.4913], ["H", "2i", 0.0449, 0.7792, 0.7231], ["H", "2i", 0.051, 0.6821, 0.3748], ["H", "2i", 0.0605, 0.9733, 0.389], ["H", "2i", 0.0658, 0.6504, 0.113], ["H", "2i", 0.1336, 0.3329, 0.2096], ["H", "2i", 0.1566, 0.0849, 0.9685], ["H", "2i", 0.1549, 0.5866, 0.8775], ["H", "2i", 0.2155, 0.3139, 0.6104], ["H", "2i", 0.2062, 0.7448, 0.2436], ["H", "2i", 0.3703, 0.9786, 0.9056], ["H", "2i", 0.4076, 0.2102, 0.2724], ["H", "2i", 0.4352, 0.7712, 0.1408], ["H", "2i", 0.4652, 0.3104, 0.0924], ["H", "2i", 0.5129, 0.9602, 0.3818], ["Cu", "2i", 0.3726, 0.4951, 0.4906], ["C", "2i", 0.0281, 0.6, 0.4302], ["C", "2i", 0.0785, 0.1621, 0.2969], ["C", "2i", 0.1184, 0.3972, 0.5615], ["C", "2i", 0.1367, 1.0243, 0.3614], ["C", "2i", 0.1782, 0.2257, 0.2607], ["C", "2i", 0.1653, 0.664, 0.0676], ["C", "2i", 0.2154, 0.6269, 0.9363], ["C", "2i", 0.2504, 0.0734, 0.893], ["C", "2i", 0.2436, 0.7171, 0.1409], ["C", "2i", 0.2948, 0.9489, 0.3894], ["C", "2i", 0.3336, 0.1551, 0.2933], ["C", "2i", 0.3483, 0.637, 0.8783], ["C", "2i", 0.365, 0.7899, 0.4435], ["C", "2i", 0.3738, 0.7306, 0.0832], ["C", "2i", 0.3918, 0.0169, 0.3572], ["C", "2i", 0.407, 0.5875, 0.7386], ["C", "2i", 0.4283, 0.6876, 0.9525], ["O", "2i", 0.2797, 0.7227, 0.4544], ["O", "2i", 0.3179, 0.5599, 0.6759], ["O", "2i", 0.4589, 0.4252, 0.3073], ["O", "2i", 0.4928, 0.2698, 0.5301], ["Cl", "2i", 0.209, 0.0243, 0.7441], ["Cl", "2i", 0.2511, 0.2584, 0.8972]], "relaxed_in": "r²SCAN+rVV10", "starting_structure": "a measured one from the Crystallography Open Database"}, "values": {"magnetic_order": "antiferromagnetic", "kind_of_order_is_decided_in_this_method": true, "net_moment_μB_per_formula_unit": 0.0, "site_moments_μB": {"Cu": [0.67, -0.67], "O1": [0.05, -0.05], "O2": [0.05, -0.05], "O3": [0.05, -0.05], "O4": [0.06, -0.06]}, "list_of_orders": [{"order": "spins opposed in all of the Cu–Cu pairs at 2.52 Å, all at 7.10 Å, none at 8.57 Å and none at 10.36 Å", "energy_meV_per_magnetic_atom": -21}, {"order": "spins opposed in all of the Cu–Cu pairs at 2.52 Å, all at 7.10 Å, none at 8.57 Å and all at 10.36 Å", "energy_meV_per_magnetic_atom": -21}, {"order": "spins opposed in all of the Cu–Cu pairs at 2.52 Å, all at 7.10 Å, all at 8.57 Å and none at 10.36 Å", "energy_meV_per_magnetic_atom": -21}, {"order": "the ground state's order (spins opposed in all of the Cu–Cu pairs at 2.52 Å, all at 7.10 Å, all at 8.57 Å and all at 10.36 Å)", "energy_meV_per_magnetic_atom": -21}, {"order": "parallel spins", "energy_meV_per_magnetic_atom": 0}]}, "ground_state": {"method": "r²SCAN+rVV10", "program": "dft", "energy_above_hull_meV_per_atom": 253}, "notes_on_the_results": {"notes": ["By their coarse meshes of k-points, the list's energies can be several meV off.", "Its volume ends 9% smaller than in the measured structure from which it began. The calculation leaves out thermal and zero-point expansion.", "Spins are opposed in all of the Cu–Cu pairs at 2.53 Å. The spins form alternating (110) layers, 2.2 to 6.1 Å apart.", "This is the lowest state found from 22 collinear starts. The list's distances and energies, per Cu, are from rougher runs with fewer k-points, on the structure relaxed from parallel spins. With the two compared states relaxed and with the full k-points, this state lies 22 meV per Cu below parallel spins. The list leaves out further states, from −21 up."]}}